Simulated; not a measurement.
{"material": "TiFe₂ on Ge(001)", "family": "metallic compounds on silicon and germanium", "design": {"semiconductor": "Ge", "face": "(001)", "contact": "TiFe2"}, "name": "TiFe₂ on Ge(001)", "semiconductor": "Ge", "semiconductor_face": "(001)", "contact": "TiFe2", "contact_structure": "relaxed from COD 1539904", "contact_space_group": "P6_3/mmc", "spin": "collinear, started from parallel moments", "terminating_element": null, "segregated_element": null, "method": "Periodic cells of alternating semiconductor and contact, each with two interfaces and its own orientation of the contact, which takes the strain. The learned potential PET-MAD chose each cell's endings and arrangement. Our DFT code then relaxed all but the semiconductor's middle in r²SCAN (PAW, 480 eV). A barrier joins r²SCAN's Fermi level to the bulk's HSE06 band edges through the electrostatic potential in that middle, with spin–orbit coupling in the valence edge. It and the interface energy are means of the cell's two interfaces. The interface energy is against the bulk semiconductor and the strained contact, whose strain energy is r²SCAN's, at the chemical potentials given, which are in the middle of any range that is left free, and against the pure element for any added atoms. What any stress in that crystal adds to their difference is taken out. The comparison with measurements doesn't test that strain energy. The interface energy with no reservoir has each cell at the potentials that favour it least, of those that the two crystals allow. A relaxation has settled once its forces are under 0.12 eV/Å and the next step promises under 0.03 eV, or once they are under 0.35 eV/Å and two steps have gained under 0.03 eV.", "check_against_measurements": {"summary": "This method failed its comparison with measurements on such contacts. Against published barriers of 12 compound contacts on Si and Ge, half of them sputtered nitrides and most with one reading, it was 0.30 eV off (root mean square). The difference between two contacts was 0.36 eV off, which is worse than the 0.26 eV of predicting none, and had the right sign in only 7 of 18 pairs that differ by 0.2 eV or more. Three of the nitrides, including the worst miss, had an amorphous layer at the interface, which the calculation lacks, but it fails without them too. SiGe and interface energies are unchecked. So these values are this method's, and aren't known to be a real contact's.", "properties": {}}, "known_limit": "In the comparison with measurements, six of the seven contacts on Ge whose electron barriers were calculated under 0.35 eV measure 0.49 to 0.60 eV. So a low calculated electron barrier on Ge, or a high one for holes, is probably not a real contact's.", "notes": ["every interface is clean and at 0 K; the search lets the outer 3 to 4 Å of each crystal mix, which for a reactive metal can take up most or all of the contact, as that may be only 11 Å thick", "the search is short and can miss the lowest arrangement, and the barriers have no image lowering or band bending", "the k-mesh is shifted to leave out the zone's centre, so states at a band's very edge aren't sampled; a negative barrier means that the Fermi level lies in the band, and its size is rough", "VASP supplied the band edges' small steps from the k-mesh to the true extrema, and the spin–orbit shift"], "caution": "Some of these results are doubtful; see the notes after them.", "electron_barrier_eV": 0.42, "hole_barrier_eV": 0.23, "hse06_band_gap_eV": 0.65, "interface_energy_J_per_m2": 0.61, "interface_energy_with_no_reservoir_J_per_m2": 0.77, "values_are": "means over the cells", "cells_without_a_result": 0, "barrier_standard_error_eV": 0.14, "barrier_standard_error_is": "from the 0.14 eV by which such a contact's cells usually scatter", "chemical_potentials_against_the_elements_eV": {"Ge": 0.0, "Ti": -0.33, "Fe": -0.16}, "cells": [{"contact_face": "(0001)", "contact_strains_percent": [-0.6, -4.3], "area_angstrom2": 96.6, "formula": "Fe84Ge99Ti48", "electron_barrier_eV": 0.42, "hole_barrier_eV": 0.23, "interface_energy_J_per_m2": 0.61, "k_mesh": [4, 2, 1], "largest_force_eV_per_angstrom": 0.084, "relaxation_settled": true, "thickest_mixed_layer_angstrom": 2.0, "contact_atoms": 132, "contact_atoms_over_3.6_angstrom_from_the_semiconductors": 90, "structure_from_the_learned_potential": {"lattice_angstrom": [[-8.027, 0.0, 0.0], [-4.013, -12.04, 0.0], [-0.445, -4.183, 39.296]], "species": ["Fe", "Fe", "Fe", "Fe", "Fe", "Fe", "Fe", "Fe", "Fe", "Fe", "Fe", "Fe", "Fe", "Fe", "Fe", "Ti", "Ti", "Ti", "Ti", "Ti", "Fe", "Ge", "Ge", "Ge", "Fe", "Ge", "Ge", "Fe", "Ti", "Ge", "Ti", "Ge", "Ge", "Ge", "Ge", "Ge", "Ge", "Ge", "Ge", "Ge", "Ge", "Ge", "Ge", "Ge", "Ge", "Ge", "Ge", "Ge", "Ge", "Ge", "Ge", "Ge", "Ge", "Ge", "Ge", "Ge", "Ge", "Ge", "Ge", "Ge", "Ge", "Ge", "Ge", "Ge", "Ge", "Ge", "Ge", "Ge", "Ge", "Ge", "Ge", "Ge", "Ge", "Ge", "Ge", "Ge", "Ge", "Ge", "Ge", "Ge", "Ge", "Ge", "Ge", "Ge", "Ge", "Ge", "Ge", "Ge", "Ge", "Ge", "Ge", "Ge", "Ge", "Ge", "Ge", "Ge", "Ge", "Ge", "Ge", "Ge", "Ge", "Ge", "Ge", "Ge", "Ge", "Ge", "Ge", "Ge", "Ge", "Ge", "Ge", "Ge", "Ge", "Ge", "Ge", "Fe", "Ti", "Ge", "Ge", "Ge", "Ge", "Ge", "Ge", "Ge", "Ge", "Ge", "Ti", "Ti", "Ti", "Ti", "Ti", "Fe", "Fe", "Fe", "Fe", "Fe", "Ti", "Ti", "Ti", "Ti", "Ti", "Fe", "Fe", "Fe", "Fe", "Fe", "Fe", "Fe", "Fe", "Fe", "Fe", "Fe", "Fe", "Fe", "Fe", "Fe", "Ti", "Ti", "Ti", "Ti", "Ti", "Fe", "Fe", "Fe", "Fe", "Fe", "Ti", "Ti", "Ti", "Ti", "Ti", "Fe", "Fe", "Fe", "Fe", "Fe", "Fe", "Fe", "Fe", "Fe", "Fe", "Fe", "Fe", "Fe", "Fe", "Fe", "Ti", "Ti", "Ti", "Ti", "Ti", "Fe", "Fe", "Fe", "Fe", "Fe", "Ti", "Ti", "Ti", "Ti", "Ti", "Fe", "Fe", "Fe", "Fe", "Fe", "Fe", "Fe", "Fe", "Fe", "Fe", "Fe", "Fe", "Fe", "Fe", "Fe", "Ti", "Ti", "Ti", "Ti", "Ti", "Fe", "Fe", "Fe", "Fe", "Fe", "Ti", "Ti", "Ti", "Ti", "Ti"], "cartesian_positions_angstrom": [[-7.547, -0.944, -14.116], [-5.606, -11.786, -14.11], [-3.619, -3.315, -14.066], [-3.571, -0.946, -14.073], [-7.566, -10.599, -14.044], [-3.532, -8.16, -14.012], [-1.634, -4.558, -13.969], [-7.527, -8.244, -13.982], [-7.582, -3.33, -13.943], [-9.58, -9.382, -13.946], [-5.619, -6.965, -13.925], [-3.541, -10.585, -13.98], [-3.572, -5.736, -13.936], [-5.598, -2.088, -13.942], [-7.57, -5.787, -13.872], [-1.618, -2.159, -12.63], [-9.42, -7.048, -12.58], [-5.537, -9.556, -12.588], [-5.747, -4.399, -12.573], [-9.55, -11.662, -12.579], [-0.329, 0.088, -12.09], [-6.925, -11.861, -12.004], [-3.184, -4.338, -11.948], [-8.382, -4.559, -11.873], [-4.092, -2.032, -11.923], [-10.948, -9.281, -11.911], [-6.959, -1.891, -11.891], [-8.014, -9.582, -11.848], [-4.178, -6.86, -11.843], [-6.889, -7.284, -11.811], [-4.096, -11.129, -10.322], [-2.137, -6.105, -10.093], [-2.322, -2.033, -10.085], [-6.357, -9.769, -10.038], [-9.441, -9.971, -9.985], [-5.378, -2.082, -9.951], [-5.575, -6.052, -9.866], [-5.944, -0.047, -8.627], [-6.151, -12.017, -8.64], [-2.08, -4.069, -8.63], [-9.959, -8.022, -8.516], [-5.977, -4.022, -8.548], [-6.029, -7.967, -8.406], [-4.048, -12.049, -7.213], [-8.065, -4.002, -7.215], [-4.002, -4.069, -7.08], [-3.965, -8.092, -7.096], [-8.042, -12.0, -7.059], [-8.03, -7.942, -7.024], [-8.03, -5.937, -5.666], [-8.031, -2.015, -5.743], [-4.006, -6.074, -5.671], [-4.01, -2.026, -5.683], [-8.028, -9.981, -5.66], [-4.008, -10.085, -5.691], [-6.02, -10.033, -4.257], [-6.02, -6.02, -4.257], [-10.033, -10.033, -4.257], [-2.007, -6.02, -4.257], [-2.007, -2.007, -4.257], [-6.02, -2.007, -4.257], [-6.02, -8.027, -2.838], [-6.02, -4.013, -2.838], [-10.033, -8.027, -2.838], [-2.007, -4.013, -2.838], [-2.007, 0.0, -2.838], [-6.02, 0.0, -2.838], [-4.013, -12.04, -1.419], [-4.013, -8.027, -1.419], [-8.027, -12.04, -1.419], [-8.027, -8.027, -1.419], [-8.027, -4.013, -1.419], [-4.013, -4.013, -1.419], [-4.013, -10.033, 0.0], [-4.013, -6.02, 0.0], [-8.027, -10.033, 0.0], [-8.027, -6.02, 0.0], [-8.027, -2.007, 0.0], [-4.013, -2.007, 0.0], [-6.02, -2.007, 1.419], [-10.033, -10.033, 1.419], [-2.007, -2.007, 1.419], [-6.02, -10.033, 1.419], [-6.02, -6.02, 1.419], [-2.007, -6.02, 1.419], [-6.02, 0.0, 2.838], [-10.033, -8.027, 2.838], [-2.007, 0.0, 2.838], [-6.02, -8.027, 2.838], [-6.02, -4.013, 2.838], [-2.007, -4.013, 2.838], [-4.013, -4.013, 4.257], [-8.027, -12.04, 4.257], [-8.027, -4.013, 4.257], [-4.013, -12.04, 4.257], [-4.013, -8.027, 4.257], [-8.027, -8.027, 4.257], [-4.015, -2.028, 5.697], [-8.066, -10.018, 5.679], [-7.916, -2.033, 5.689], [-4.022, -10.031, 5.668], [-4.144, -6.015, 5.713], [-8.012, -5.998, 5.716], [-2.08, -5.835, 6.975], [-1.937, -2.131, 6.999], [-6.038, -10.166, 7.046], [-10.07, -9.774, 7.087], [-5.958, -1.998, 7.239], [-6.088, -6.138, 7.321], [-1.893, -0.181, 8.386], [-10.181, -7.702, 8.45], [-1.904, -3.995, 8.605], [-5.755, -4.174, 8.887], [-9.874, -11.308, 8.932], [-6.024, -8.684, 8.963], [-6.227, -6.433, 9.699], [-5.852, -1.698, 9.777], [-3.978, -7.08, 10.076], [-8.363, -7.582, 10.116], [-3.614, -0.448, 10.143], [-0.151, -0.235, 10.149], [-8.198, -5.168, 10.232], [-8.116, -2.691, 10.312], [-3.875, -9.713, 10.304], [-7.899, -10.042, 10.305], [-3.592, -3.508, 10.424], [-6.03, -4.04, 11.58], [-10.016, -11.123, 11.611], [-5.992, -8.662, 11.625], [-10.115, -6.218, 11.842], [-1.974, -1.605, 11.888], [-4.617, -1.611, 11.989], [-4.714, -6.238, 12.096], [-4.635, -11.12, 12.154], [-8.685, -8.733, 12.155], [-8.704, -3.956, 12.224], [-7.349, -6.367, 12.581], [-7.252, -1.513, 12.602], [-7.279, -11.161, 12.628], [-3.308, -8.702, 12.663], [-3.365, -3.918, 12.908], [-5.314, -0.29, 13.899], [-5.354, -7.54, 13.951], [-5.353, -2.738, 13.966], [-11.278, -11.136, 13.988], [-7.282, -8.736, 13.992], [-7.278, -3.928, 14.008], [-5.378, -5.098, 14.023], [-5.338, -9.884, 14.007], [-9.35, -9.987, 14.008], [-3.298, -6.333, 14.055], [-1.307, -0.323, 14.041], [-3.273, -1.5, 14.054], [-9.366, -7.508, 14.042], [-1.308, -2.681, 14.09], [-9.353, -5.173, 14.098], [-3.331, -8.738, 15.428], [-7.34, -6.342, 15.405], [-3.328, -3.918, 15.539], [-7.32, -1.501, 15.394], [-7.338, -11.142, 15.41], [-4.66, -11.129, 15.912], [-8.682, -8.751, 15.915], [-4.691, -6.332, 15.916], [-8.671, -3.924, 15.946], [-4.681, -1.507, 15.89], [-6.018, -8.735, 16.391], [-10.023, -6.351, 16.427], [-6.03, -3.919, 16.402], [-1.987, -1.49, 16.418], [-10.021, -11.149, 16.381], [-3.979, -9.895, 17.796], [-7.994, -7.493, 17.801], [-3.987, -5.088, 17.8], [-7.99, -2.66, 17.798], [-3.981, -0.255, 17.785], [-3.986, -7.578, 17.796], [-7.995, -5.169, 17.802], [-3.988, -2.737, 17.795], [-7.99, -0.34, 17.794], [-7.994, -9.98, 17.798], [-10.084, -8.746, 17.8], [-6.077, -6.332, 17.794], [-2.058, -3.915, 17.811], [-6.072, -1.501, 17.785], [-6.07, -11.132, 17.795], [-6.018, -8.738, 19.199], [-10.029, -6.336, 19.202], [-6.017, -3.914, 19.189], [-1.999, -1.496, 19.198], [-10.027, -11.139, 19.195], [-4.671, -11.133, 19.689], [-8.688, -8.742, 19.694], [-4.679, -6.334, 19.673], [-8.682, -3.911, 19.672], [-4.674, -1.492, 19.674], [-3.329, -8.741, 20.182], [-7.346, -6.332, 20.176], [-3.329, -3.913, 20.149], [-7.338, -1.498, 20.175], [-7.34, -11.136, 20.19], [-5.374, -7.584, 21.548], [-9.376, -5.172, 21.535], [-5.36, -2.75, 21.54], [-1.345, -0.338, 21.572], [-9.374, -9.987, 21.581], [-7.295, -8.739, 21.581], [-3.277, -6.334, 21.545], [-7.278, -3.91, 21.531], [-3.27, -1.493, 21.551], [-11.301, -11.138, 21.581], [-5.368, -9.885, 21.575], [-9.38, -7.495, 21.575], [-5.37, -5.068, 21.53], [-1.347, -2.648, 21.532], [-5.362, -0.247, 21.564], [-3.325, -8.745, 22.994], [-7.346, -6.334, 22.995], [-3.316, -3.913, 22.919], [-7.32, -1.505, 22.997], [-7.33, -11.131, 23.024], [-4.665, -11.137, 23.486], [-8.682, -8.755, 23.497], [-4.695, -6.317, 23.392], [-8.668, -3.904, 23.384], [-4.658, -1.502, 23.43], [-6.018, -8.727, 23.977], [-10.029, -6.338, 23.917], [-5.992, -3.907, 23.93], [-1.976, -1.508, 23.936], [-10.008, -11.148, 23.981]]}, "structure_relaxed_in_r2scan": {"lattice_angstrom": [[-8.027, 0.0, 0.0], [-4.013, -12.04, 0.0], [-0.533, -4.109, 40.365]], "species": ["Fe", "Fe", "Fe", "Fe", "Fe", "Fe", "Fe", "Fe", "Fe", "Fe", "Fe", "Fe", "Fe", "Fe", "Fe", "Ti", "Ti", "Ti", "Ti", "Ti", "Fe", "Ge", "Ge", "Ge", "Fe", "Ge", "Ge", "Fe", "Ti", "Ge", "Ti", "Ge", "Ge", "Ge", "Ge", "Ge", "Ge", "Ge", "Ge", "Ge", "Ge", "Ge", "Ge", "Ge", "Ge", "Ge", "Ge", "Ge", "Ge", "Ge", "Ge", "Ge", "Ge", "Ge", "Ge", "Ge", "Ge", "Ge", "Ge", "Ge", "Ge", "Ge", "Ge", "Ge", "Ge", "Ge", "Ge", "Ge", "Ge", "Ge", "Ge", "Ge", "Ge", "Ge", "Ge", "Ge", "Ge", "Ge", "Ge", "Ge", "Ge", "Ge", "Ge", "Ge", "Ge", "Ge", "Ge", "Ge", "Ge", "Ge", "Ge", "Ge", "Ge", "Ge", "Ge", "Ge", "Ge", "Ge", "Ge", "Ge", "Ge", "Ge", "Ge", "Ge", "Ge", "Ge", "Ge", "Ge", "Ge", "Ge", "Ge", "Ge", "Ge", "Ge", "Ge", "Fe", "Ti", "Ge", "Ge", "Ge", "Ge", "Ge", "Ge", "Ge", "Ge", "Ge", "Ti", "Ti", "Ti", "Ti", "Ti", "Fe", "Fe", "Fe", "Fe", "Fe", "Ti", "Ti", "Ti", "Ti", "Ti", "Fe", "Fe", "Fe", "Fe", "Fe", "Fe", "Fe", "Fe", "Fe", "Fe", "Fe", "Fe", "Fe", "Fe", "Fe", "Ti", "Ti", "Ti", "Ti", "Ti", "Fe", "Fe", "Fe", "Fe", "Fe", "Ti", "Ti", "Ti", "Ti", "Ti", "Fe", "Fe", "Fe", "Fe", "Fe", "Fe", "Fe", "Fe", "Fe", "Fe", "Fe", "Fe", "Fe", "Fe", "Fe", "Ti", "Ti", "Ti", "Ti", "Ti", "Fe", "Fe", "Fe", "Fe", "Fe", "Ti", "Ti", "Ti", "Ti", "Ti", "Fe", "Fe", "Fe", "Fe", "Fe", "Fe", "Fe", "Fe", "Fe", "Fe", "Fe", "Fe", "Fe", "Fe", "Fe", "Ti", "Ti", "Ti", "Ti", "Ti", "Fe", "Fe", "Fe", "Fe", "Fe", "Ti", "Ti", "Ti", "Ti", "Ti"], "cartesian_positions_angstrom": [[-7.539, -1.069, -14.277], [-5.546, -11.904, -14.283], [-3.563, -3.451, -14.272], [-3.551, -1.052, -14.245], [-7.54, -10.681, -14.233], [-3.533, -8.277, -14.167], [-1.546, -4.666, -14.147], [-7.532, -8.293, -14.222], [-7.555, -3.453, -14.105], [-9.541, -9.471, -14.128], [-5.549, -7.071, -14.138], [-3.526, -10.678, -14.21], [-3.538, -5.869, -14.163], [-5.552, -2.251, -14.17], [-7.558, -5.884, -14.101], [-1.548, -2.253, -12.678], [-9.488, -7.128, -12.668], [-5.537, -9.605, -12.706], [-5.679, -4.613, -12.661], [-9.493, -11.784, -12.736], [-0.182, 0.11, -12.145], [-6.853, -11.922, -12.172], [-3.098, -4.491, -12.154], [-8.324, -4.725, -11.874], [-4.208, -2.146, -12.023], [-10.941, -9.457, -12.012], [-6.859, -1.994, -12.017], [-8.149, -9.582, -11.896], [-4.195, -6.988, -11.838], [-6.883, -7.32, -12.034], [-4.09, -11.081, -10.184], [-2.334, -6.156, -10.05], [-2.418, -2.087, -10.097], [-6.383, -9.769, -10.104], [-9.508, -9.962, -9.921], [-5.303, -2.083, -9.878], [-5.429, -5.991, -9.868], [-5.937, -0.051, -8.595], [-6.171, -12.05, -8.668], [-2.109, -4.096, -8.633], [-9.991, -8.032, -8.464], [-5.949, -4.023, -8.51], [-6.054, -7.946, -8.477], [-4.062, -12.054, -7.21], [-8.074, -4.026, -7.224], [-3.987, -4.061, -7.039], [-4.015, -8.08, -7.096], [-8.021, -11.991, -7.053], [-8.022, -7.953, -7.028], [-8.03, -5.953, -5.666], [-8.034, -2.032, -5.747], [-4.011, -6.07, -5.657], [-4.006, -2.011, -5.671], [-8.023, -9.984, -5.653], [-4.015, -10.078, -5.696], [-6.02, -10.033, -4.257], [-6.02, -6.02, -4.257], [-10.033, -10.033, -4.257], [-2.007, -6.02, -4.257], [-2.007, -2.007, -4.257], [-6.02, -2.007, -4.257], [-6.02, -8.027, -2.838], [-6.02, -4.013, -2.838], [-10.033, -8.027, -2.838], [-2.007, -4.013, -2.838], [-2.007, 0.0, -2.838], [-6.02, 0.0, -2.838], [-4.013, -12.04, -1.419], [-4.013, -8.027, -1.419], [-8.027, -12.04, -1.419], [-8.027, -8.027, -1.419], [-8.027, -4.013, -1.419], [-4.013, -4.013, -1.419], [-4.013, -10.033, 0.0], [-4.013, -6.02, 0.0], [-8.027, -10.033, 0.0], [-8.027, -6.02, 0.0], [-8.027, -2.007, 0.0], [-4.013, -2.007, 0.0], [-6.02, -2.007, 1.419], [-10.033, -10.033, 1.419], [-2.007, -2.007, 1.419], [-6.02, -10.033, 1.419], [-6.02, -6.02, 1.419], [-2.007, -6.02, 1.419], [-6.02, 0.0, 2.838], [-10.033, -8.027, 2.838], [-2.007, 0.0, 2.838], [-6.02, -8.027, 2.838], [-6.02, -4.013, 2.838], [-2.007, -4.013, 2.838], [-4.013, -4.013, 4.257], [-8.027, -12.04, 4.257], [-8.027, -4.013, 4.257], [-4.013, -12.04, 4.257], [-4.013, -8.027, 4.257], [-8.027, -8.027, 4.257], [-4.035, -2.026, 5.691], [-8.055, -10.021, 5.675], [-7.939, -2.029, 5.686], [-4.034, -10.035, 5.671], [-4.1, -6.012, 5.703], [-7.964, -5.995, 5.714], [-2.031, -5.851, 6.97], [-1.963, -2.105, 7.009], [-6.043, -10.15, 7.078], [-10.067, -9.85, 7.081], [-5.976, -1.974, 7.226], [-6.02, -6.123, 7.302], [-1.922, -0.162, 8.415], [-10.113, -7.775, 8.378], [-1.939, -3.992, 8.592], [-5.772, -4.168, 8.882], [-9.859, -11.359, 8.968], [-6.04, -8.684, 9.023], [-6.168, -6.441, 9.784], [-5.922, -1.726, 9.773], [-3.836, -7.23, 10.066], [-8.378, -7.615, 10.124], [-3.618, -0.57, 10.176], [-0.182, -0.3, 10.16], [-8.241, -5.215, 10.229], [-8.202, -2.714, 10.338], [-3.893, -9.77, 10.416], [-7.921, -10.129, 10.387], [-3.592, -3.692, 10.49], [-6.155, -4.012, 11.658], [-10.077, -11.231, 11.72], [-6.073, -8.721, 11.755], [-10.137, -6.257, 11.955], [-2.031, -1.669, 12.015], [-4.694, -1.693, 12.048], [-4.788, -6.228, 11.99], [-4.806, -11.189, 12.179], [-8.838, -8.758, 12.173], [-8.839, -4.02, 12.233], [-7.412, -6.386, 12.75], [-7.34, -1.554, 12.753], [-7.363, -11.234, 12.753], [-3.368, -8.724, 12.782], [-3.438, -3.949, 13.002], [-5.388, -0.35, 14.146], [-5.412, -7.568, 14.143], [-5.428, -2.777, 14.198], [-11.385, -11.181, 14.192], [-7.388, -8.78, 14.194], [-7.407, -3.962, 14.208], [-5.441, -5.164, 14.181], [-5.383, -9.947, 14.186], [-9.39, -10.011, 14.18], [-3.408, -6.364, 14.204], [-1.364, -0.361, 14.231], [-3.386, -1.554, 14.237], [-9.412, -7.555, 14.228], [-1.377, -2.744, 14.291], [-9.421, -5.179, 14.283], [-3.385, -8.774, 15.719], [-7.413, -6.375, 15.72], [-3.401, -3.96, 15.816], [-7.399, -1.543, 15.72], [-7.394, -11.188, 15.715], [-4.724, -11.176, 16.206], [-8.744, -8.783, 16.206], [-4.75, -6.378, 16.203], [-8.743, -3.961, 16.25], [-4.745, -1.543, 16.206], [-6.073, -8.78, 16.678], [-10.098, -6.376, 16.709], [-6.093, -3.962, 16.681], [-2.06, -1.543, 16.718], [-10.082, -11.178, 16.68], [-4.062, -9.96, 18.207], [-8.076, -7.559, 18.207], [-4.072, -5.148, 18.211], [-8.078, -2.731, 18.22], [-4.064, -0.325, 18.204], [-4.065, -7.593, 18.202], [-8.08, -5.187, 18.218], [-4.072, -2.769, 18.213], [-8.073, -0.358, 18.21], [-8.075, -9.996, 18.207], [-10.109, -8.777, 18.206], [-6.101, -6.371, 18.204], [-2.09, -3.958, 18.227], [-6.099, -1.546, 18.205], [-6.095, -11.178, 18.205], [-6.073, -8.777, 19.7], [-10.087, -6.374, 19.702], [-6.077, -3.956, 19.693], [-2.06, -1.542, 19.708], [-10.084, -11.178, 19.699], [-4.729, -11.176, 20.21], [-8.742, -8.776, 20.212], [-4.729, -6.37, 20.196], [-8.744, -3.956, 20.204], [-4.729, -1.544, 20.201], [-3.38, -8.779, 20.703], [-7.398, -6.373, 20.696], [-3.383, -3.957, 20.699], [-7.396, -1.538, 20.702], [-7.396, -11.176, 20.712], [-5.396, -7.593, 22.184], [-9.405, -5.18, 22.19], [-5.392, -2.767, 22.186], [-1.38, -0.357, 22.209], [-9.406, -9.992, 22.221], [-7.377, -8.774, 22.219], [-3.359, -6.366, 22.187], [-7.369, -3.955, 22.181], [-3.36, -1.544, 22.199], [-11.387, -11.179, 22.212], [-5.394, -9.959, 22.213], [-9.404, -7.554, 22.216], [-5.394, -5.14, 22.176], [-1.378, -2.727, 22.187], [-5.39, -0.319, 22.195], [-3.38, -8.776, 23.693], [-7.39, -6.365, 23.687], [-3.375, -3.956, 23.686], [-7.39, -1.54, 23.694], [-7.393, -11.183, 23.709], [-4.731, -11.179, 24.216], [-8.742, -8.772, 24.244], [-4.745, -6.363, 24.156], [-8.726, -3.948, 24.158], [-4.74, -1.543, 24.182], [-6.081, -8.786, 24.702], [-10.083, -6.369, 24.68], [-6.063, -3.942, 24.653], [-2.045, -1.541, 24.684], [-10.084, -11.176, 24.699]]}}], "notes_on_the_results": {"notes": ["in its cell the two crystals have mixed, so the interface isn't abrupt: the barrier there is that of the mixed layer found, and not of the contact's own crystal and face, and the interface energy includes the heat of that reaction, as far as this thin cell and short search let it go", "the search could add or remove atoms at the chemical potentials given, as if from a reservoir, and the interface energy includes what that gained; had the two crystals been their only source, with pure elements left over, the same cells would give 0.77 J/m², or less if those elements reacted in turn", "the learned potential has this contact's own cell up to 4% from r²SCAN's, so its choice of cells is less sure", "the learned potential has no spin; in r²SCAN the moments were started parallel, and some may have turned over; no other start was tried, though another order may lie lower, and the real crystal may be antiferromagnetic or nonmagnetic"]}, "run_times": ["structure search with the learned potential PET-MAD (231 atoms): 870 s on 16 vCPUs (Intel Xeon).", "r²SCAN relaxation in our DFT code (231 atoms): 2,180 s on 60 vCPUs (Intel Xeon).", "r²SCAN single point in our DFT code (231 atoms): 4,650 s on 60 vCPUs (AMD EPYC).", "r²SCAN relaxation of the bulk contact, strained and unstrained, in our DFT code (12 atoms): 334 s on 4 vCPUs (Intel Xeon)."]}